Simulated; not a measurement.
{"series": "Guests making the same hops into vacancies of amorphous Ta₃₆Si₁₄N₅₀, in which only the guest changes", "guest": "Ga", "host": "amorphous Ta₃₆Si₁₄N₅₀", "what": "One Ga atom on a site of Ta, hopping into a vacancy of that site's element beside it. A real glass needn't diffuse by vacancies, which can close up, above all when it's warm.", "method": "Plane-wave PAW DFT in our DFT code, in neutral cells at the host's own lattice, with a Gaussian smearing of 0.1 eV and no vibrational terms. r²SCAN relaxed the atoms to about 0.025 eV/Å, and ran climbing-image elastic bands to 0.06, at the one k-point (¼, ¼, ¼) and without the program's default test that a top has only one unstable direction. Its energies are single points with a search for lower electronic states, on a shifted 2×2×2 mesh, with a smooth cutoff centred on 510 eV, and are extrapolated to no smearing. PBEsol and RPBE have the same structures, scaled to the host's volume in that functional, with no relaxation or search of their own, so a very low barrier can come out negative. They start from r²SCAN's state, or for a foreign guest from V to Ni afresh, with a moment on it.", "search": "The learned potential PET-MAD-S 1.6 tried 24 random vacancies, each with up to three of its nearest like atoms. 20 stayed open at both ends of a hop with a barrier, and each took its easiest such hop. r²SCAN ran 12 of them for the host's own atom, and these are among those that it confirmed. So they aren't a fair sample of all its sites, and probably favour that atom over a guest. A guest starts from that atom's band. The potential also relaxed three bowed paths for it, and r²SCAN ran the lowest that went another way, if that was about as low. Other neighbours' hops, and the vacancy's way back round the guest, weren't tried.", "definitions": "The substitution energy is that of exchanging a host atom for the guest, with both elements as reservoirs. It and the binding count from any lower state to which the host relaxed once its atom was put back (host_settled_by_eV). A vacancy's formation energy is against its own element too. The binding is positive where the guest makes the vacancy cheaper to form. The barrier is the path's top over its start. The activation over the host's own atom is the guest's barrier, less that atom's on the same hop and less the binding. An element's reference is its crystal, relaxed in each functional: orthorhombic (α) Ga; body-centred cubic Ta. A rate is (kT/h) exp(−barrier/kT), with that prefactor assumed, for a guest that is already at the start. It ignores the hop back, and so is no rate of diffusion. Neighbours lie within 0.45 Å of the sum of the two covalent radii. Charges and volumes are Bader's, and are null where the program warned of unstable basins at or beside the guest, and for Be, whose charges proved erratic. Moments are Hirshfeld's, and in a host that is otherwise no magnet a small one on the cell alone may be an artefact. atoms_near lists those within 3.6 Å of the guest, by their x, y and z from it in Å. band is at the one k-point, and gives each image's distance of the guest from its start in Å, and its energy in eV. Of the other bands, an unfinished one was usually stopped as too high, so its top is no saddle, and one to no well ends under 0.05 eV below its top. band's_warnings are the program's own codes. estimated_change_at_a_relaxed_volume_eV comes from the pressures and the bulk modulus, and isn't included in any value.", "lab_check": "This sort of host hasn't been checked. In metallic glasses, changes between guests in the main method's mean activation over the host's own atom missed those in measured activation energies of diffusion by 105% of their size.", "known_errors": "Sites differ, and one guest's barriers in one host scatter by a median 60% of their mean. A missed path leaves a barrier too high. Twice as many bowed paths from another seed moved 48 barriers by a mean of 0.000 eV (0.0% of their mean size). Going from the one k-point to the mesh moved 1309 barriers of voids and vacancies by a mean of 0.05 eV (5% of their mean size), and a 3×3×3 mesh then moved 16 voids' barriers by a mean of 0.02 eV (1% of their mean size). VASP's r²SCAN, on the same structures, differed from 23 barriers by a mean of 0.005 eV (0.5% of their mean size). The test of a top's order left 13 voids' barriers unchanged, 12 of them in metallic glasses. Three more, in trial cells of nitrides, gave no comparison, as the repeat found a lower start. No larger cell was tried.", "the_host": {"cells": "3 periodic cells with no surface, chosen from four or five for a low energy and no strong Bragg peak, though so small a cell can be partly ordered or demixed. Learned potentials quenched them from the melt (NEP89, under 1 GPa, at about 500 K/ps; PET-MAD-S 1.6 at about 200 K/ps), with springs to keep hot anions from pairing. The learned PET-MAD-S 1.6 annealed each briefly and kept whichever of 320 or more local disturbances, swaps of unlike atoms among them, lowered it, and r²SCAN relaxed it to about zero stress. Such a glass can still settle further, and a deposited film can be more porous, less pure or crystalline.", "atoms_in_a_cell": {"N": 56, "Si": 16, "Ta": 40}, "in_r²SCAN_without_spin": {"density_g_cm3": 10.23, "one_cell's_rough_bulk_modulus_GPa": 190, "states_at_the_Fermi_level_per_eV_and_atom": 0.2}}, "over_the_hops": {"on_Ta_sites": {"substitution_energy_eV": {"count": 1, "mean": {"r²SCAN": 1.28, "PBEsol": 1.44, "RPBE": 1.33}, "methods'_agreement_beyond_0.05_eV": {"on_each_member's_sign": {"agree": 1, "disagree": 0}}}, "binding_to_the_vacancy_eV": {"count": 1, "mean": {"r²SCAN": -0.38, "PBEsol": -0.26, "RPBE": -0.19}, "methods'_agreement_beyond_0.05_eV": {"on_each_member's_sign": {"agree": 1, "disagree": 0}}}, "barrier_eV": {"count": 1, "mean": {"r²SCAN": 0.46, "PBEsol": 0.43, "RPBE": 0.46}, "methods'_agreement_beyond_0.05_eV": {"on_each_member's_sign": {"agree": 1, "disagree": 0}}}, "activation_over_the_host's_own_atom_eV": {"count": 1, "mean": {"r²SCAN": -0.17, "PBEsol": -0.31, "RPBE": -0.36}, "methods'_agreement_beyond_0.05_eV": {"on_each_member's_sign": {"agree": 1, "disagree": 0}}}}}, "hops": [{"hop": 1, "cell": 2, "between_sites_of": "Ta", "barrier_eV": {"r²SCAN": 0.46, "PBEsol": 0.43, "RPBE": 0.46}, "end_over_start_eV": {"r²SCAN": -0.52, "PBEsol": -0.49, "RPBE": -0.37}, "substitution_energy_eV": {"r²SCAN": 1.28, "PBEsol": 1.44, "RPBE": 1.33}, "binding_to_the_vacancy_eV": {"r²SCAN": -0.38, "PBEsol": -0.26, "RPBE": -0.19}, "activation_over_the_host's_own_atom_eV": {"r²SCAN": -0.17, "PBEsol": -0.31, "RPBE": -0.36}, "barrier_of_the_host's_own_atom_eV": {"r²SCAN": 1.01, "PBEsol": 0.99, "RPBE": 1.01}, "vacancy's_formation_energy_with_no_guest_eV": {"r²SCAN": 2.25, "PBEsol": 2.56, "RPBE": 1.8}, "log10_of_the_hop's_rate_per_s": {"100 °C": {"r²SCAN": 6.7, "PBEsol": 7.1, "RPBE": 6.7, "spread": 0.4}, "400 °C": {"r²SCAN": 9.7, "PBEsol": 10.0, "RPBE": 9.7, "spread": 0.3}}, "in_r²SCAN": {"with_no_vacancy": {"distance_from_the_site_Å": 0.3, "neighbours": {"N": {"count": 3, "shortest_Å": 2.04, "mean_Å": 2.06}, "Ta": {"count": 6, "shortest_Å": 2.7, "mean_Å": 2.94}}, "charge_e": 0.82, "volume_Å³": 11.9, "moment_μB": 0.0}, "at_the_start": {"neighbours": {"N": {"count": 3, "shortest_Å": 2.01, "mean_Å": 2.04}, "Ta": {"count": 4, "shortest_Å": 2.76, "mean_Å": 3.07}}, "charge_e": 1.06, "volume_Å³": 12.3, "moment_μB": 0.0, "atoms_near": "N 1.05 -1.49 0.85; N -1.47 0.93 1.02; N -1.32 -1.17 -1.16; Ta 1.88 1.94 0.56; N -0.92 1.59 -2.06; N 1.07 -0.73 -2.57; Si 0.23 -2.94 0.63; Ta 2.55 -0.58 1.49; N 1.51 0.72 2.68; Ta 2.46 0.59 -1.90; N 0.21 3.05 0.87; Si -1.50 2.68 1.02; N -1.15 -2.66 1.61; Ta -2.40 0.32 -2.29; Ta -3.32 0.49 0.74; N 1.85 2.52 -1.45; Ta -0.34 -2.03 -2.79; N 0.30 -3.38 -1.04"}, "at_the_top": {"neighbours": {"N": {"count": 3, "shortest_Å": 1.89, "mean_Å": 1.94}, "Ta": {"count": 2, "shortest_Å": 2.72, "mean_Å": 2.77}}, "charge_e": 1.37, "volume_Å³": 12.2, "moment_μB": 0.1, "cell's_moment_μB": 0.4, "atoms_near": "N 1.01 -1.55 -0.34; N -1.66 0.88 0.24; N 1.38 0.58 1.36; Ta 1.83 1.87 -0.74; Ta 2.72 -0.71 0.01; N 0.08 2.88 -0.42; N -0.88 -0.28 2.85; N -1.23 -2.73 0.30; Si 0.53 0.64 2.94; Si 0.17 -2.97 -0.67; Si -1.63 2.63 -0.22; N -1.69 -1.35 -2.51; Ta -3.41 0.36 -0.58"}, "moving_most_across_the_top": "the guest", "at_the_end": {"neighbours": {"N": {"count": 5, "shortest_Å": 1.92, "mean_Å": 2.06}, "Si": {"count": 2, "shortest_Å": 2.72, "mean_Å": 2.74}, "Ta": {"count": 2, "shortest_Å": 3.03, "mean_Å": 3.12}}, "charge_e": 1.72, "volume_Å³": 9.3, "moment_μB": 0.0}, "jump_Å": 2.09, "neighbours_left_behind": 4, "other_atoms_that_moved_over_1_Å": [], "band": [[0.0, 0.0], [0.2, 0.07], [0.5, 0.2], [1.0, 0.36], [1.3, 0.47], [1.8, -0.15], [2.1, -0.52]], "other_bands'_tops_eV": ["0.62"], "moved_with_spin": false, "rise_in_the_cell's_pressure_from_start_to_top_GPa": 0.05, "estimated_change_at_a_relaxed_volume_eV": {"barrier": 0.0}}}], "run_times": ["r²SCAN relaxations and elastic bands in our DFT code, for a hop into a vacancy (111 atoms): 35 s on one H200.", "searches for lower electronic states, and single points in r²SCAN, PBEsol and RPBE, in our DFT code, 3 runs (111 to 112 atoms): 42 to 115 s each on one H200.", "a search for paths on the learned potential PET-MAD-S 1.6 (111 atoms): 568 s on 4 vCPUs (AMD EPYC).", "r²SCAN relaxations and elastic bands in our DFT code, for a hop into a vacancy (111 atoms): 46 s on one H100.", "searches for lower electronic states, and single points in r²SCAN, PBEsol and RPBE, in our DFT code, 3 runs (111 to 112 atoms): 36 to 119 s each on one H100.", "r²SCAN relaxations in our DFT code, of a guest on the host's site (112 atoms): 636 s on 8 vCPUs (Intel Xeon).", "r²SCAN relaxation of an element's crystal in our DFT code, 2 runs (1 to 4 atoms): 11 to 23 s each on 8 vCPUs (AMD EPYC).", "PBEsol relaxation of an element's crystal in our DFT code, 2 runs (1 to 4 atoms): 8 to 18 s each on 8 vCPUs (AMD EPYC).", "RPBE relaxation of an element's crystal in our DFT code, 2 runs (1 to 4 atoms): 9 to 18 s each on 8 vCPUs (AMD EPYC)."]}